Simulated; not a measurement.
{"formula": "YMgPd2", "space_group": "P4/mmm", "property": "optical response and colour of a metal", "method": {"name": "r²SCAN", "program": "dft", "known_error": "In our tests on 21 metals, its reflectance near 633 nm missed the measured one by 4 percentage points in the median, but by 19 to 28 in copper, TiN and AuAl₂, and in an earlier test by 38 in VN."}, "notes": ["The spectrum is that of independent particles, without local fields or spin–orbit coupling. The free electrons' damping isn't calculated, but taken as 0.1 eV. The transitions between bands are smeared by 0.1 eV, and their lifetimes, which would smooth peaks and dips, are left out.", "A reflectance is a flat surface's at normal incidence, and the colour is that of its mirror reflection in daylight. They and ε are means over polarisations. The film is free-standing and has that mean ε, and the sunlight is AM1.5G. The sphere is far smaller than the wavelength, and a value for a range is a mean over photon energy.", "The lowest plasmon is taken as the first energy at which ε₁ rises through zero with an ε₂ under 2, or under 5 if that zero is sharp. The strongest peak of energy loss can lie far higher. Over 8 eV ε₁ often grazes zero, so the plasmon can be many eV wide, and another zero could have counted. Its energy hasn't been tested against measurement."], "structure": {"cell": {"a": 3.383, "c": 6.537}, "sites": [["Y", "1a", 0, 0, 0], ["Mg", "1b", 0, 0, 0.5], ["Pd", "2h", 0.5, 0.5, 0.2747]], "relaxed_in": "r²SCAN", "starting_structure": "a calculated one from the Alexandria database"}, "values": {"unscreened_plasma_energy_of_free_electrons_eV": 5.89, "least_unscreened_plasma_energy_over_polarisations_eV": 5.64, "polarisation_of_plasmon_and_onset": "along c", "lowest_plasmon_eV": 9.38, "interband_onset_eV": null, "reflectance_percent": {"450 nm": 44, "550 nm": 53, "633 nm": 61, "650 nm": 62}, "permittivity_at_633_nm": {"ε1": -6.4, "ε2": 9.4}, "interband_ε2": {"0.5 eV": 53, "0.75 eV": 44, "1 eV": 22, "1.25 eV": 16, "1.5 eV": 12, "2 eV": 8.8, "3 eV": 7.8, "5 eV": 6.1}, "plasmonic_quality_−ε1/ε2_at_633_nm": 0.68, "colour_CIELAB": {"L*": 78, "a*": 1, "b*": 9, "C*": 9}, "sunlight_absorbed_by_an_opaque_piece_percent": 34, "daylight_through_a_10_nm_film_percent": 41, "width_of_hyperbolic_range_eV": 0.0, "absorption_of_a_small_sphere_in_water_um2_per_um3": {"400 to 700 nm": 29, "700 to 1350 nm": 5.7}, "mean_interband_ε2_from_800_to_2500_nm": 28}, "ground_state": {"method": "r²SCAN", "program": "dft", "energy_above_hull_meV_per_atom": 38, "magnetic_order": "none"}, "notes_on_the_results": {"notes": ["The free electrons' plasma energy is 5.89 eV (5.6 across c and 6.4 along c). The plasmon is given for light polarised along c, where the crystal conducts best. That polarisation's ε₁ first rises through zero at 3.77 eV, but with an ε₂ of 5.6 that is too damped to count as a plasmon. The lowest zero that is sharp, or has little loss, is the plasmon at 9.38 eV.", "Up to 8 eV, the mean ε₂ of the transitions between bands has a local peak of 4.6 at 7.3 eV. For light polarised along c, the ε₂ of the transitions between bands is already over 1 at 0.3 eV, the lowest energy that is looked at, so no onset is given. A clear window, in which it stays under 1 just above the plasmon, is looked for only where the plasmon lies under 5 eV.", "At 633 nm, by axis, ε is −4.3 + 11i across c and −11 + 6.3i along c. Depending on the polarisation, it reflects 53% across c and 76% along c, a contrast of 23 points.", "The absorption of a small sphere of it in water has no strong, clear peak between 0.5 and 5 eV, but rises to 72 μm² per μm³ by 5 eV. The sphere's plasmon needs ε₁ near −3.5 and a small ε₂.", "From 3.92 eV to 4.79 eV, ε₁ is negative for one polarisation and positive for another, and that is the widest of several such stretches. But to count as hyperbolic it has to be larger in size than ε₂ in both, and no such range is 0.05 eV wide. Within that stretch it comes nearest at 4.65 eV, where ε is −1.1 + 7.6i across c and 0.91 + 6.2i along c.", "The remaining notes are on the crystal's structure and ground state.", "Another structure of this formula, one built by analogy with a form of ErMgPd₂, in space group Fm-3m, lies 10 meV per atom below the crystal."]}, "run_times": {"this_property": ["r²SCAN single point with independent-particle optics (4 atoms, 810 k-points, 405-point k-mesh for the optics, 68 bands, k·p interpolation between the k-points): 65 s on 4 vCPUs (Intel Xeon)."]}}